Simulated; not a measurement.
{"formula": "NbCo4Zn", "space_group": "F-43m", "property": "optical response and colour of a metal", "method": {"name": "r²SCAN", "program": "dft", "known_error": "In our tests on 21 metals, its reflectance near 633 nm missed the measured one by 4 percentage points in the median, but by 19 to 28 in copper, TiN and AuAl₂, and in an earlier test by 38 in VN."}, "notes": ["The spectrum is that of independent particles, without local fields or spin–orbit coupling. The free electrons' damping isn't calculated, but taken as 0.1 eV. The transitions between bands are smeared by 0.1 eV, and their lifetimes, which would smooth peaks and dips, are left out.", "A reflectance is a flat surface's at normal incidence, and the colour is that of its mirror reflection in daylight. They and ε are means over polarisations. The film is free-standing and has that mean ε, and the sunlight is AM1.5G. The sphere is far smaller than the wavelength, and a value for a range is a mean over photon energy. The dip is the lowest clear local minimum from 390 to 750 nm, and its place is only rough.", "These are the figures of the magnetic order that is given, and can change much with that order. The plasma energy and colour can be far off if the moments are false.", "The lowest plasmon is taken as the first energy at which ε₁ rises through zero with an ε₂ under 2, or under 5 if that zero is sharp. The strongest peak of energy loss can lie far higher. Over 8 eV ε₁ often grazes zero, so the plasmon can be many eV wide, and another zero could have counted. Its energy hasn't been tested against measurement.", "The remaining notes are on the crystal's structure and ground state.", "r²SCAN puts the magnetic metals Cr, Fe and Co too low in energy beside many of their compounds, so one that has been made can seem unstable, most of all where that element is among its competing phases.", "r²SCAN can give a metal moments that are too large, or that the real one lacks, and can choose the wrong order."], "structure": {"cell": {"a": 6.67}, "sites": [["Nb", "4a", 0, 0, 0], ["Co", "16e", 0.6252, 0.6252, 0.6252], ["Zn", "4c", 0.25, 0.25, 0.25]], "relaxed_in": "r²SCAN", "starting_structure": "a calculated one from the Alexandria database"}, "values": {"unscreened_plasma_energy_of_free_electrons_eV": 3.6, "lowest_plasmon_eV": 15.93, "interband_onset_eV": null, "reflectance_percent": {"450 nm": 57, "550 nm": 56, "633 nm": 60, "650 nm": 61}, "permittivity_at_633_nm": {"ε1": -4.3, "ε2": 23}, "dip_in_reflectance": {"wavelength_nm": 500, "reflectance_percent": 51}, "interband_ε2": {"0.5 eV": 94, "0.75 eV": 62, "1 eV": 47, "1.25 eV": 44, "1.5 eV": 34, "2 eV": 22, "3 eV": 23, "5 eV": 10}, "plasmonic_quality_−ε1/ε2_at_633_nm": 0.18, "colour_CIELAB": {"L*": 79, "a*": 4, "b*": -1, "C*": 4}, "sunlight_absorbed_by_an_opaque_piece_percent": 38, "daylight_through_a_10_nm_film_percent": 20, "absorption_of_a_small_sphere_in_water_um2_per_um3": {"400 to 700 nm": 11, "700 to 1350 nm": 3.9}, "mean_interband_ε2_from_800_to_2500_nm": 53}, "ground_state": {"method": "r²SCAN", "program": "dft", "energy_above_hull_meV_per_atom": 94, "magnetic_order": "ferrimagnetic"}, "notes_on_the_results": {"notes": ["The mean ε₁ first rises through zero at 1.11 eV, but with an ε₂ of 45 that is too damped to count as a plasmon. The lowest zero that is sharp, or has little loss, is the plasmon at 15.93 eV.", "Up to 8 eV, the mean ε₂ of the transitions between bands has local peaks of 25 at 2.8 eV and 4.9 at 7.0 eV. It is already over 1 at 0.3 eV, the lowest energy that is looked at, so no onset is given. A clear window, in which it stays under 1 just above the plasmon, is looked for only where the plasmon lies under 5 eV.", "The absorption of a small sphere of it in water has no strong, clear peak between 0.5 and 5 eV, but rises to 51 μm² per μm³ by 5 eV. The sphere's plasmon needs ε₁ near −3.5 and a small ε₂."]}, "run_times": {"this_property": ["r²SCAN single point with independent-particle optics (6 atoms, 12×12×12 k-mesh, 101 bands, k·p interpolation between the k-points, spin-polarised): 1.8 min on 4 vCPUs (AMD EPYC)."]}}